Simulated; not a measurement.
{"formula": "NaUBr6", "space_group": "C2/c", "property": "effective masses", "method": {"name": "r²SCAN+rVV10 without spin–orbit coupling or phonons, as the bare bands' conductivity masses, averaged over each edge's carriers at 300 K", "program": "The DFT code and BoltzTraP2 26.3.1"}, "notes": ["The layers lie in the ab plane.", "A carrier's mass is the harmonic mean over directions.", "The distance to the next band is the least at one k-point, among the states within 0.1 eV of the edge.", "The moments are held in their order, which a real crystal may have lost at 300 K. Another order, even of nearly the same energy, can halve or double a heavy mass.", "Values are capped at 50 mₑ. A heavier mass is only rough, and the interpolation's noise can make it far too light.", "In reality an actinide's 5f bands are much changed by spin–orbit coupling and by correlation, which are left out, so the figures for any edge that is made of them are only a rough guide.", "Coordinates of k are in the reciprocal axes of the conventional cell.", "The remaining notes are on the crystal's structure and ground state.", "A partly filled 5f shell has several states in r²SCAN, and a calculation can end in one that is up to 0.1 eV per atom above the lowest, with another gap and another ranking of the magnetic orders.", "The ground state's moments on uranium are the spins alone, without the orbital moments that spin–orbit coupling brings. The real moments on uranium, and their order, may be quite different, or they may vanish.", "r²SCAN puts the filled 5f levels of uranium too high and the empty ones too low, so the real gap may be much wider than r²SCAN's, as it was by 1.5 to 2 eV in our tests of three dioxides.", "With spin–orbit coupling a gap in r²SCAN+rVV10 is usually too narrow, so it needn't be nearer the real one than the gap without.", "r²SCAN+rVV10 can choose the wrong magnetic order, or give one to a crystal that really has none."], "caution": "Some of these results are doubtful; see the notes after them.", "structure": {"cell": {"a": 7.055, "b": 12.137, "c": 12.81, "beta": 100.75}, "sites": [["Na", "4e", 0, 0.0825, 0.25], ["U", "4e", 0, 0.417, 0.25], ["Br", "8f", 0.1186, 0.2627, 0.1254], ["Br", "8f", 0.1113, 0.4245, 0.6282], ["Br", "8f", 0.1484, 0.0855, 0.6237]], "relaxed_in": "r²SCAN+rVV10", "starting_structure": "a guess, made by putting other elements into another crystal's structure, and relaxing or resizing it with learned potentials"}, "values": {"electron_mass_mₑ": 38, "electron_masses_by_direction_mₑ": {"along a": 22, "along b": 29, "normal to the ab plane": "over 50"}, "electron_mass_within_layers_mₑ": 25, "electron_density_of_states_mass_mₑ": 20, "effective_density_of_conduction_states_at_300_K_per_cm3": 2.3e+21, "conduction_bottom_at": "zone-boundary point k = (0.5, 0.5, 0)", "distance_to_the_next_conduction_band_of_its_spin_eV": 0.01, "hole_mass_mₑ": "over 50", "hole_masses_by_direction_mₑ": {"at 26° from [10−1]": "over 50", "along b": "over 50", "at 7° from [101]": "over 50"}, "hole_mass_within_layers_mₑ": "over 50", "hole_density_of_states_mass_mₑ": 27, "effective_density_of_valence_states_at_300_K_per_cm3": 3.5e+21, "valence_top_at": "Γ", "distance_to_the_next_valence_band_of_its_spin_eV": 0.46}, "ground_state": {"method": "r²SCAN+rVV10", "program": "dft", "energy_above_hull_meV_per_atom": 0, "magnetic_order": "antiferromagnetic"}, "notes_on_the_results": {"notes": ["Electrons, whose edge lies at the zone-boundary point k = (0.5, 0.5, 0): 22.4 mₑ along a, 29.0 along b and 1500 normal to the ab plane, with a harmonic mean of 37.6. Within the layers the mass runs from 22.4 mₑ along a to 29.0 along b, with a harmonic mean of 25.3. Their density-of-states mass, with all bands and valleys, is 20.3 mₑ. At the edge's own wavevector, the next band of its spin lies 0.05 eV higher. Among the states within 0.1 eV of the edge, that vertical distance falls to about 0.01 eV.", "The valence band comes within 0.02 eV of its top at the zone-boundary point k = (0.5, 0.5, 0) too.", "Holes, whose edge lies at Γ: 16000 mₑ at 26° from [10−1], 18000 along b and 24000 at 7° from [101], with a harmonic mean of 19000. Within the layers the mass runs from 17000 mₑ along a to 18000 along b, with a harmonic mean of 18000. Their band comes within 0.02 eV of that edge at the zone-boundary point k = (0.5, 0.5, 0), where the gap counts as direct. Their density-of-states mass, with all bands and valleys, is 27.1 mₑ. At the edge's own wavevector, the next band of its spin lies 0.56 eV lower. Among the states within 0.1 eV of the edge, that vertical distance falls to about 0.46 eV.", "HSE06 puts the conduction bottom at zone-boundary point k = (0, 1, 0), so the electrons' masses may differ from these.", "HSE06 puts the valence top at zone-boundary point k = (0, 1, 0), so the holes' masses may differ from these.", "The gap of these bands, 1.63 eV, is well under HSE06's, 2.98, so their edges may be other states than the real ones, or have other shapes.", "A check of the slopes at some points suggests that the interpolation makes the electrons about 13% too heavy."], "on_the_method": {"known_error": "We have no test on magnets or on bands as narrow as its electrons' and holes', whose masses depend strongly on the functional, and whose real carriers often hop as small polarons."}}, "run_times": {"this_property": ["r²SCAN+rVV10 single point with band energies, 5 runs (16 atoms, 75 k-points, spin-polarised): from 14 s (bands at 1 k-point) to 78 s (bands at 320 k-points) on 16 vCPUs (AMD EPYC), summing to 3.5 min.", "BoltzTraP2, band interpolation and Boltzmann transport (16 atoms, 22 bands, 46 irreducible k-points): 6 s on 4 vCPUs (AMD EPYC).", "Together these used 56 vCPU-minutes."]}}